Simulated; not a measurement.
{"fragment": "CH2C(CH2)NCH", "formula": "C4H5N", "face": "CoSi₂(111)", "about": "Part of a network of reactions for the thermal atomic layer deposition of CoSi2 on itself. The slab was cut from the crystal at rev-vdW-DF2's lattice (a = 5.349 Å), and is 10.7 Å thick, with its lowest 50% of atoms held and Si outermost. In rev-vdW-DF2 it had the lowest surface energy of 18 endings of 9 low-index faces that aren't polar, each in its smallest cell, at chemical potentials midway between those of the film's equilibria with its two neighbouring solids. In rev-vdW-DF2's tests of this slab with Cl, CO and an adatom, a finer k-mesh than the energies' moved an energy of adsorption by up to 0.02 eV (1.6%), a wider cell (where the site was the same) by 0.01 eV (1.2%), and more held layers by 0.09 eV (7.5%), where the percentages are of those energies' mean size.", "method": "Plane-wave PAW DFT. rev-vdW-DF2 made the structures and vibrations, from starts that learned potentials proposed, and r²SCAN+rVV10, optB88-vdW and RPBE are single points on those structures. optB88-vdW is close kin to rev-vdW-DF2, so their agreement shows little, and RPBE has no dispersion, so it binds large fragments too weakly. A star marks what is adsorbed. Each fragment is alone in its cell on a clean face, where a film that grows is crowded and rough. Energies are electronic, with no zero-point energy unless they say so. The slab is Co36Si72, with its lowest 54 atoms held, in a cell of 1.12 nm² by 27.5 Å, with a dipole correction. Its k-mesh is 2×2 shifted for structures and 3×3 shifted for energies, which are extrapolated from a Gaussian smearing of 0.2 eV. Each energy had a search for lower electronic states. rev-vdW-DF2's also tested for a magnet, and the other methods have spin only where it found one. Free molecules and solids were relaxed in rev-vdW-DF2 too, in cells and meshes of their own, and each method has one cutoff for them and the slab. Atoms count as bonded within 1.22 times the sum of their covalent radii plus 0.1 Å, and hollows of different stacking aren't told apart. Wavenumbers are with the slab held still, so by the reduced mass the stretch of a bond to one of its atoms is too low, by up to about half where that atom is much the lighter.", "search": "The learned potential PET-MAD relaxed 112 starts, which were made by docking it at random sites. It then tried 96 changes to the lowest. Another learned potential relaxed 144 more starts. DFT relaxed 5 of the proposed structures.", "known_errors": ["Against 9 binding energies of H, O and small molecules on Ru, Rh and Ir, derived from measurements, the mean absolute error was 0.33 eV (29% of the mean size) in rev-vdW-DF2, 0.49 (43%) in r²SCAN+rVV10, 0.33 (29%) in optB88-vdW and 0.29 (25%) in RPBE. In rev-vdW-DF2, all of them were too strong. RPBE's error is mostly that of NH₃ and two alkanes, which it binds too weakly or not at all. In rev-vdW-DF2, 7 differences between them of over 0.2 eV (0.61 on average) were 25% off, and 100% had the right sign. So rev-vdW-DF2 missed our pass mark (0.2 eV and 25%, with differences under 50% off and 85% right in sign). Trends between faces are barely tested. No measured case had a halogen, a precursor or a large ligand, or was on Mo or a compound.", "A random 75 early fragments were searched again, about three times as hard and from another seed. In rev-vdW-DF2 that found a state over 0.1 eV lower (3% of a mean formation energy) in 6 of them, by at most 0.8 eV. The larger ones among them had had about 50 to 65 starts on PET-MAD, where later ones have 112."], "first_starts_that_became_something_else_on_PET-MAD": {"cyclo[C(NCH)CH2CH2]*": 4, "CH2CCH2* + HCN*": 2, "cyclo[C(CH2)CH2CHN]*": 1}, "formation_energy_eV": {"reaction": "4 CH4(g) + NH3(g) → CH2C(CH2)NCH* + 7 H2(g)", "rev-vdW-DF2": 4.67, "r²SCAN+rVV10": 5.04, "optB88-vdW": 4.65, "RPBE": 6.4, "range": "1.75 eV, 34% of their mean size (0.39 eV without RPBE)", "signs": "agree"}, "in_rev-vdW-DF2": {"bonded": "C to 1 Co and 1 Si; N to 1 Co and 1 Si; C to 1 Si", "bonds_to_the_slab_Å": {"C1–Si(s)": [1.86], "C1–Co(s)": [2.03], "N3–Si(s)": [1.93], "N3–Co(s)": [2.08], "C8–Si(s)": [1.96]}, "own_bonds_Å": {"C1–N3": 1.39, "N3–C4": 1.46, "C4–C5": 1.34, "C4–C8": 1.49}, "bader_charge_e": -1.8, "bader_charges_e": {"C1": -0.38, "N3": -1.29, "C4": 0.26, "C5": -0.03, "C8": -0.56}, "work_function_eV": {"clean": 5.15, "with_it": 4.45}, "d_band_centre_of_the_bonded_atoms_when_clean_eV": -1.26, "largest_move_of_a_slab_atom_Å": 0.15, "poses_and_their_eV_above_it_on_the_structures_mesh": [["C to 1 Co and 1 Si; N to 1 Co and 1 Si; C to 1 Si", 0.0], ["C to 1 Co and 1 Si; N to 1 Si; C to 1 Si; C to 1 Co", 0.14], ["C to 1 Co and 1 Si; N to 1 Si; C to 1 Si; C to 1 Co", 0.19], ["C to 1 Si (×3)", 0.19], ["C to 1 Co and 1 Si; C to 1 Si (×2)", 0.23]], "structure_Å": "C1 0.00 0.00 1.22; H2 0.38 -0.79 1.87; N3 0.72 1.19 1.30; C4 1.96 1.09 2.06; C5 2.44 2.20 2.65; H6 3.39 2.18 3.17; H7 1.87 3.13 2.66; C8 2.69 -0.21 1.96; H9 2.23 -1.03 2.52; H10 3.72 -0.10 2.32; Co(s) 0.78 0.40 -0.62; Si(s) -1.31 -0.59 0.03; Si(s) 0.63 2.65 0.06; Si(s) 2.71 -0.69 0.06"}, "run_times": ["a search for a fragment's poses with the learned potential PET-MAD (118 atoms): 691 s on 16 vCPUs (AMD EPYC).", "relaxations with a learned potential, and not DFT (118 atoms): 24 s on one shared H100.", "rev-vdW-DF2 relaxation of a slab, 6 runs (108 to 118 atoms): 32 to 117 s each on 16 vCPUs (AMD EPYC).", "rev-vdW-DF2 single point on a slab, with a search for lower electronic states, 3 runs (108 to 118 atoms): 19 to 288 s each on 16 vCPUs (AMD EPYC).", "r²SCAN+rVV10 single point on a slab, with a search for lower electronic states, 2 runs (108 to 118 atoms): 115 to 171 s each on 16 vCPUs (AMD EPYC).", "optB88-vdW single point on a slab, with a search for lower electronic states, 2 runs (108 to 118 atoms): 45 to 66 s each on 16 vCPUs (AMD EPYC).", "RPBE single point on a slab, with a search for lower electronic states, 2 runs (108 to 118 atoms): 34 to 53 s each on 16 vCPUs (AMD EPYC).", "rev-vdW-DF2 force constants of an adsorbate by finite differences in the DFT code, 2 runs (118 atoms): 475 to 479 s each on 16 vCPUs (AMD EPYC)."]}